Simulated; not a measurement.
{"formula": "BiZnF5", "space_group": "C2/c", "property": "refractive index and optical absorption", "method": {"name": "r²SCAN by independent particles, moved to HSE06's gap, without excitons, local fields, phonons or spin–orbit coupling", "program": "dft", "known_error": "In our tests on 54 crystals with direct gaps over 1.2 eV, it missed the refractive index measured below the gap by 3% on average, while Abbe numbers were about a quarter too high, and absorption near the edge was often only half the measured."}, "notes": ["If p, d or f levels of Bi form a band edge, spin–orbit coupling mixes them, which can brighten a weak or forbidden transition, though not one that parity forbids, and can shrink the spread between polarisations.", "The onsets share the error of HSE06's gap. In our tests on 56 compounds of Tl, Pb or Bi, HSE06 without spin–orbit coupling missed the measured gap by 0.5 eV on average, and was usually too wide.", "Coordinates of k are in the reciprocal axes of the conventional cell.", "The remaining notes are on the crystal's structure and ground state.", "Without spin–orbit coupling, the gap in r²SCAN of a compound of Pb, Bi or Po can be far wider than the real one, as it is in PbTe and Bi₂Te₃.", "With spin–orbit coupling a gap in r²SCAN is usually too narrow, so it needn't be nearer the real one than the gap without."], "caution": "Some of these results are doubtful; see the notes after them.", "values": {"refractive_index_at_long_wavelengths": 1.61, "electronic_permittivity": 2.6, "refractive_index_at_589_nm": 1.64, "refractive_index_at_589_nm_by_polarisation": {"at 4° from c": 1.62, "nearly perpendicular to the bc plane": 1.64, "along b": 1.64}, "birefringence_at_long_wavelengths": 0.025, "birefringence_at_589_nm": 0.024, "abbe_number": 37, "onset_of_direct_absorption_at_1_per_μm_eV": 5.52, "onset_above_band_gap_eV": 0.11, "onset_of_direct_absorption_at_10_per_μm_eV": 5.73, "direct_absorption_at_589_nm_per_μm": 0, "efficiency_of_an_ideal_solar_cell_0.5_μm_thick_by_direct_absorption_percent": 0.0}, "structure": {"cell": {"a": 9.201, "b": 6.627, "c": 8.489, "beta": 118.13}, "sites": [["Bi", "4a", 0, 0, 0], ["Zn", "4e", 0, 0.5147, 0.25], ["F", "4e", 0, 0.8557, 0.25], ["F", "8f", 0.0385, 0.3179, 0.4396], ["F", "8f", 0.2302, 0.4361, 0.8365]], "relaxed_in": "r²SCAN", "starting_structure": "a calculated one from the Alexandria database"}, "ground_state": {"method": "r²SCAN", "program": "dft", "energy_above_hull_meV_per_atom": 137, "magnetic_order": "none"}, "notes_on_the_results": {"notes": ["Every transition is moved up by 1.00 eV, which makes the least direct gap 5.47 eV, as in HSE06. The band gap in HSE06 is 5.40 eV, and without phonons nothing is absorbed between the two.", "The transition across r²SCAN's least direct gap, at the zone-boundary point k = (0.5, 0.5, 0), is weak: its Kane energy 2|p|²/m is 0.56 eV, as a mean over polarisations. The first transition at that point whose mean Kane energy is 1 eV or more lies 0.58 eV higher.", "Some polarisation reaches 1 per μm at 5.48 eV, and at 5.85 eV all of them do, a spread of 0.37 eV. The first polarisation lies at 6° from c and the last along b, 90° apart.", "Up to 12 eV, the mean ε₂, smoothed by 0.1 eV, has a peak of 3.3 at 8.3 eV.", "Spin–orbit coupling, which is left out, narrows the least direct gap by 0.69 eV, and may move the onsets by as much.", "The remaining notes are on the crystal's structure and ground state.", "The crystal's relaxation moved far from the starting structure.", "Another structure of this formula, one from the Materials Project in space group C2/c too but with its atoms arranged differently, lies 76 meV per atom below the crystal."]}, "run_times": {"this_property": ["HSE06 single point with band energies (14 atoms, 30 k-points, bands at 5 k-points): 30 s on 16 vCPUs (Intel Xeon).", "r²SCAN single point with independent-particle optics (14 atoms, 75 k-points, 109 bands, k·p interpolation between the k-points): 54 s on 4 vCPUs (Intel Xeon).", "r²SCAN single point with independent-particle optics (14 atoms, 75 k-points, 1 k-point for the optics, 27 empty bands): 30 s on 4 vCPUs (Intel Xeon).", "Together these used 14 vCPU-minutes."]}}